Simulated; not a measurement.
{"material": "amorphous Ti₃₇La₃₆Hf₂₇ oxide", "nominal_atomic_percent": {"Hf": 9.57, "La": 12.77, "O": 64.54, "Ti": 13.12}, "how_its_cells_were_made": "The learned potential PET-MAD-S 1.6 cooled 6 melts of about 99 atoms (starting temperature 4100 to 4500 K) at 90 to 99 K/ps, with its pressure corrected to DFT's, to 45% of their starting temperature, and then to 300 K in a few ps. VASP, in r²SCAN+rVV10 without spin, then relaxed each glass's atoms and volume at 0 K. Springs kept the hot anions from pairing. So fast a quench leaves more disorder than a real glass has, and the composition may really crystallise or unmix.", "cell": "Number 1 of 6. One cell's values scatter about the glass's.", "atoms_in_the_cell": {"Hf": 10, "La": 12, "O": 64, "Ti": 13}, "structure": {"method": "A learned potential's quench, last relaxed in r²SCAN+rVV10 by our DFT code.", "cubic_cell_side_angstrom": 11.04, "positions_angstrom": {"Hf": [[7.44, 1.36, 6.8], [10.06, 10.26, 6.54], [9.01, 9.38, 1.05], [8.37, 3.98, 8.95], [3.97, 9.37, 4.47], [1.75, 4.38, 10.95], [2.65, 6.17, 8.41], [7.35, 9.68, 3.88], [7.61, 0.07, 9.63], [9.6, 6.25, 10.86]], "La": [[3.84, 9.99, 7.95], [7.27, 4.01, 4.58], [4.41, 2.79, 8.93], [0.42, 8.54, 3.32], [1.91, 0.97, 5.29], [6.46, 7.63, 9.84], [3.57, 7.43, 1.11], [9.61, 6.67, 6.6], [0.59, 9.67, 9.82], [10.78, 4.04, 2.79], [4.0, 3.11, 2.15], [7.7, 2.06, 1.47]], "O": [[9.2, 5.94, 8.94], [4.73, 9.04, 11.02], [7.54, 9.38, 10.74], [9.47, 1.26, 6.37], [0.94, 1.44, 2.99], [10.03, 2.05, 1.29], [6.43, 1.4, 8.5], [8.14, 7.04, 1.01], [8.31, 10.58, 7.76], [2.61, 1.72, 7.86], [4.03, 7.52, 3.53], [8.1, 4.72, 10.86], [8.25, 4.76, 2.44], [9.82, 4.5, 5.19], [3.52, 0.64, 1.51], [2.07, 4.43, 1.95], [0.76, 2.72, 6.34], [3.92, 0.36, 9.78], [10.78, 10.32, 1.94], [1.09, 6.49, 7.21], [6.28, 0.63, 0.14], [9.08, 8.59, 3.0], [10.24, 3.7, 8.05], [0.05, 1.0, 8.76], [10.59, 10.76, 4.57], [11.03, 8.23, 5.51], [5.66, 5.66, 5.57], [4.57, 7.13, 8.29], [5.72, 5.33, 2.92], [8.05, 3.35, 6.9], [3.7, 1.96, 4.17], [8.6, 2.09, 9.88], [9.24, 2.23, 3.73], [0.49, 2.97, 10.21], [10.39, 6.38, 3.08], [2.0, 9.25, 1.06], [5.99, 3.58, 0.83], [6.93, 0.02, 5.39], [8.53, 9.06, 5.65], [2.44, 6.23, 10.44], [1.11, 10.32, 6.86], [5.42, 10.44, 3.44], [2.93, 8.46, 6.01], [2.32, 10.09, 3.6], [3.39, 3.22, 10.93], [9.47, 10.85, 10.65], [5.46, 6.24, 0.34], [10.92, 5.09, 0.57], [6.48, 4.75, 8.56], [2.19, 8.39, 8.62], [1.06, 0.58, 0.15], [6.67, 7.97, 2.98], [7.27, 7.35, 7.46], [7.88, 6.4, 4.6], [1.96, 4.26, 8.81], [3.99, 4.81, 7.52], [6.17, 2.21, 3.26], [5.89, 2.33, 5.88], [10.43, 8.74, 7.92], [8.23, 10.89, 2.46], [10.35, 8.14, 0.1], [5.83, 8.57, 5.43], [6.12, 9.64, 8.37], [4.1, 10.95, 5.78]], "Ti": [[10.0, 3.1, 6.34], [8.61, 6.7, 2.96], [7.02, 9.01, 6.82], [4.63, 10.87, 0.25], [1.05, 2.56, 8.28], [5.29, 1.17, 4.55], [10.48, 1.55, 10.57], [10.23, 0.78, 3.11], [1.77, 10.99, 1.69], [6.7, 5.15, 1.14], [1.3, 8.36, 6.84], [5.49, 5.78, 7.38], [5.7, 6.81, 4.04]]}}, "density": {"method": "The volume that VASP's r²SCAN+rVV10 gave after the learned potential's quench.", "known_error": "It was 4% from the measured density (root mean square) in 45 oxide glasses and dense films.", "g_per_cm3": 6.29}, "thermal_conductivity": {"method": "Calculated by the harmonic theory of Allen and Feldman, in r²SCAN+rVV10 without spin, by our plane-wave PAW DFT code. That relaxed the cell's atoms again at its volume, to 0.003 eV/Å, and found its force constants by perturbation theory, at 500 eV and Γ. They were interpolated to 4×4×4 wavevectors, with the long-ranged forces of the Born charges. A mode's diffusivity sums its couplings to the others by the heat flux, and we gave that sum's delta function a Gaussian's standard deviation of 1.1 meV, which is four spacings of the lower half of the modes. The modes have Bose–Einstein statistics, and the structure is frozen at every temperature. Anharmonicity, the long free paths of sound waves, any electrons' heat and a film's interfaces are left out.", "known_error": "It usually reads low, and it failed its check on films. For about 55 bulk oxide glasses at room temperature, it gave a median 0.8 of the measured value, and 0.65 to 1.1 for eight in ten. About a quarter of those were measured as diffusivities, which we multiplied by our own heat capacities. For 19 oxide and nitride films the median was 0.8 too, but that range was 0.5 to 1.6, and it predicted the changes between one laboratory's films no better than assuming none. In–Zn and In–Ga–Zn oxides read 0.45 to 0.75, and no oxide of Hf or Zr could be checked. Other temperatures are nearly unchecked, and the cold values can be much lower still, as Si₃N₄'s was at 100 K.", "cautions": ["Some of these results are doubtful; see the notes after them."], "at_300_k_w_per_m_k": 0.746, "along_x_y_and_z_at_300_k_w_per_m_k": [0.756, 0.734, 0.748], "by_temperature_w_per_m_k": {"100 K": 0.363, "150 K": 0.503, "200 K": 0.61, "250 K": 0.689, "300 K": 0.746, "400 K": 0.818, "500 K": 0.858, "600 K": 0.882}, "notes_on_the_results": {"cautions": ["In this cell, some interpolated modes away from Γ are imaginary, and are left out."]}}, "dielectric_response": {"method": "Perturbation theory in r²SCAN+rVV10 by our DFT code, on a shifted 2×2×2 mesh, with the ions' part from the harmonic modes at Γ. One soft mode can dominate that part in a cell.", "known_error": "These weren't themselves checked against measurements. In 356 oxide cells both constants were a median 2% above those of a method in VASP, whose static constant erred by about 25% against measured oxides. That one was 1.6 to 1.8 times too high for five of nine films with much La or Zr, and only 0.4 to 0.6 of the four highest measured constants, those of Nb₂O₅, SrTa₂O₆, LaLuO₃ and a bismuth borate.", "electronic_dielectric_constant": 4.46, "static_dielectric_constant": 56.6, "mean_born_charges_e": {"Hf": 4.87, "La": 4.32, "O": -2.51, "Ti": 4.61}}, "run_times": ["r²SCAN+rVV10 relaxation, perturbation theory with a field and Allen–Feldman sums in our DFT code (99 atoms): 847 s on 16 vCPUs (AMD EPYC)."]}